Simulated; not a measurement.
{"formula": "Ca3SiO", "space_group": "Pnma", "property": "self-trapping of a carrier as a small polaron", "of": {"carrier": "electron"}, "method": {"name": "r²SCAN supercell at one k-point, searched from several distortions in PBEsol, with the carrier's self-interaction avoided by taking its energy from an orbital of the distorted, neutral cell and its forces from a run with a twentieth of it", "program": "VASP 6.6.1, with our DFT code for the permittivities", "known_error": "In 34 cases in oxides and halides, of which only three were free holes, it agreed with measurement on whether a carrier traps itself."}, "notes": ["A starting distortion around a single atom was calculated for Ca, and for no other element."], "caution": "The crystal's structure or ground state is in some doubt; see the notes after the results.", "structure": {"cell": {"a": 6.638, "b": 9.396, "c": 6.656}, "sites": [["Ca", "4c", -0.0016, 0.25, 0.035], ["Ca", "8d", 0.2366, 0.5177, 0.2634], ["Si", "4c", 0.0055, 0.25, 0.5009], ["O", "4a", 0, 0, 0]], "relaxed_in": "r²SCAN", "starting_structure": "a measured one from the Crystallography Open Database"}, "values": {"trapping_energy_eV": 0.0}, "ground_state": {"method": "r²SCAN", "program": "our DFT code", "energy_above_hull_meV_per_atom": 0, "magnetic_order": "none"}, "notes_on_the_results": {"notes": ["The supercell has 80 atoms, and its images lie 13.3 Å apart. In that cell, at one mean-value k-point, away from Γ, VASP relaxed three starting distortions with PBEsol, in which none bound the electron, and then the likeliest of them with r²SCAN. In r²SCAN, at that k-point, the undistorted cell's lowest empty orbital is 95% on Ca, counting only what lies within spheres about the atoms, which would miss much of it if it is s-like.", "No self-trapped electron was found. From the likeliest starting structure it spread too far to count as localised in both functionals, even when the forces that it exerts on the atoms were artificially increased. So the trapping energy is given as 0. A large polaron, wider than the cell, isn't ruled out.", "The remaining notes are on the crystal's structure and ground state.", "In r²SCAN, a gap as narrow as this crystal's is often half the real one, or less."]}, "run_times": {"this_property": ["Our DFT code, r²SCAN single point (20 atoms, 24 k-points): 11 s on 4 vCPUs (AMD EPYC).", "Our DFT code, r²SCAN DFPT permittivity and Born charges with their ground state (20 atoms, 24 k-points): 2.4 min on 16 vCPUs (AMD EPYC).", "Our DFT code, r²SCAN DFPT Γ-point phonons with their ground state (20 atoms, 24 k-points): 23 min on 16 vCPUs (AMD EPYC)."]}}